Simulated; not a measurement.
{"formula": "K3LiSi4", "space_group": "Pnma", "property": "surface energy and band edges", "of": {"face": "(0 0 1)", "termination": "2 K, with KSi at 1.16 Å beneath it as cut"}, "method": {"name": "r²SCAN on a slab, with HSE06 for the band edges that are marked so", "program": "dft", "known_error": "In our tests on ten faces, ionisation energies were on average 0.4 eV off in HSE06 and 0.8 in r²SCAN, and up to 1.1 and 1.7 too low (MgO), and seven faces' affinities 0.3 and 0.4 eV off on average, and up to 0.9 and 1.2; the surface energy is untested."}, "notes": ["The band edges are the crystal's own, and leave out the face's states in the gap.", "The slab is bare and stoichiometric. A learned potential (PET-OMat) chose its cut and starting positions, from which r²SCAN relaxed it, with its middle held. A reconstruction may have been missed.", "The remaining notes are on the crystal's structure and ground state.", "The gap in r²SCAN is typically 20 to 30% too narrow, by our tests."], "caution": "Some of these results are doubtful; see the notes after them.", "structure": {"cell": {"a": 7.636, "b": 9.715, "c": 12.281}, "sites": [["K", "4c", 0.1529, 0.25, 0.4006], ["K", "8d", 0.1559, 0.054, 0.6933], ["Li", "4a", 0, 0, 0], ["Si", "4c", 0.0124, 0.25, 0.916], ["Si", "4c", 0.1387, 0.25, 0.0982], ["Si", "8d", 0.2162, 0.6285, 0.4507]], "relaxed_in": "r²SCAN", "starting_structure": "a calculated one from the Materials Project", "slab": {"atoms": 64, "thickness_A": 24.6, "surface_cell": {"a": 7.64, "b": 9.71, "gamma": 90.0}}}, "values": {"surface_energy_J_per_m2": 0.27, "ionisation_energy_eV": 2.51, "electron_affinity_eV": 0.57, "ionisation_energy_hse06_eV": 2.7, "electron_affinity_hse06_eV": 0.56, "gap_at_face_eV": 1.71, "empty_surface_states_below_conduction_bottom_eV": 0.23, "tensile_surface_stress_averaged_over_directions_N_per_m": 0.4, "outer_atoms_move_out_from_slab_middle_A": {"K": -0.06}}, "ground_state": {"method": "r²SCAN", "program": "dft", "energy_above_hull_meV_per_atom": 4, "magnetic_order": "none"}, "notes_on_the_results": {"notes": ["The lowest of the face's empty states lies only 0.80 eV under the vacuum level, and so may reach well outside the face.", "The cut breaks 13.5 K–Si (3.39 to 3.72 Å) bonds per nm², besides 10.8 K–K (4.06 to 4.16 Å) and 1.3 K–Li (3.98 Å) contacts, for the two new faces together."]}, "run_times": {"this_property": ["The learned potential PET-OMat, first guess at the structure, which DFT may not use (32 atoms): 13 s on 4 vCPUs (AMD EPYC).", "The learned potential PET-OMat, screening and relaxations of candidate slabs, 3 runs (at most 128 atoms): from 2.1 min (1 face) to 12 min (13 faces) on 16 vCPUs (AMD EPYC), summing to 16 min.", "r²SCAN relaxation in a fixed cell, 6 runs (cell with vacuum): from 20 s (32 atoms, 6 k-points, 5 steps) to 1.7 min (96 atoms, 6 k-points, 6 steps) on 16 vCPUs (AMD EPYC), summing to 5.6 min.", "r²SCAN single point, 5 runs (32 atoms): from 23 s (18 k-points) to 43 s (9 k-points, cell with vacuum) on 4 vCPUs (AMD EPYC), summing to 2.4 min.", "r²SCAN single point, 10 runs: from 13 s (64 atoms, 2 k-points, cell with vacuum) to 3.4 min (96 atoms, 40 k-points, cell with vacuum) on 16 vCPUs (AMD EPYC), summing to 8.7 min.", "r²SCAN single point with band energies, 3 runs (cell with vacuum): from 68 s (64 atoms, 9 k-points, bands at 14 k-points) to 2.1 min (96 atoms, 6 k-points, bands at 14 k-points) on 16 vCPUs (AMD EPYC), summing to 5.2 min.", "r²SCAN single point with band energies (32 atoms, 12 k-points, bands at 1 k-point): 23 s on 4 vCPUs (AMD EPYC).", "HSE06 single point with band energies (32 atoms, 12 k-points, bands at 4 k-points): 31 s on 32 vCPUs (AMD EPYC).", "HSE06 single point, 3 runs (cell with vacuum): from 30 s (32 atoms, 4 k-points) to 84 s (64 atoms, 2 k-points) on 16 vCPUs (AMD EPYC), summing to 2.7 min.", "Together these used 11 vCPU-hours.", "These runs were for 4 cuts of its faces together."]}}